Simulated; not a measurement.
{"formula": "La4Si2O7S3", "space_group": "I4_1/amd", "property": "point defect", "of": {"defect": "Al on Si's site"}, "method": {"name": "r²SCAN supercell at one k-point, searched from several starting structures in PBEsol, corrected for its size, and set against HSE06's band edges", "program": "VASP 6.6.1, with our DFT code for the band edges and the permittivity, and pydefect 0.10.1 for the correction", "known_error": "Twenty-four acceptors' levels were 0.26 eV from measured ones on average, and mostly too deep; formation energies were 0.5 eV off for Schottky and Frenkel pairs, nearly all in halides, and a like calculation of neutral oxygen vacancies was 0.8 eV off."}, "notes": ["Charges from +1 to −1 were calculated, in a supercell of 64 atoms whose images lie 11.2 Å apart. There, at one mean-value k-point, away from Γ, VASP relaxed ten defect structures with PBEsol, and then, with r²SCAN, the best at each charge that the defect held. A relaxation stops, often at its first step in the second functional, once it is predicted to gain under 4 meV more in the first or 8 meV in the second, and that gain is counted. One that runs out of steps may have up to 50 meV left. The size correction (after Kumagai and Oba) uses a static permittivity of 17.3 to 18.4 by axis.", "The remaining notes are on the crystal's structure and ground state.", "The gap in r²SCAN is typically 20 to 30% too narrow, by our tests."], "caution": "Some of these results are doubtful; see the notes after them.", "structure": {"origin_choice": 2, "cell": {"a": 12.159, "c": 14.443}, "sites": [["La", "16g", 0.1709, 0.4209, 0.875], ["La", "16h", 0, 0.0124, 0.3424], ["Si", "16h", 0, 0.1266, 0.0977], ["O", "8e", 0, 0.25, 0.1435], ["O", "16h", 0, 0.0264, 0.1742], ["O", "32i", 0.1164, 0.11, 0.044], ["S", "4a", 0, 0.75, 0.125], ["S", "4b", 0, 0.25, 0.375], ["S", "16f", 0.3506, 0, 0]], "relaxed_in": "r²SCAN", "starting_structure": "a measured one from the Crystallography Open Database"}, "values": {"host_band_gap_eV": 3.74, "stable_charges": [-1], "further_charges_may_be_stable": true, "transition_levels": [], "formation_energy_with_fermi_level_at_valence_band_top_eV": {"-1": 1.29}, "formation_energy_with_fermi_level_in_mid_gap_eV": -0.59, "growth_for_these_energies": {"favours_the_defect": "most", "chemical_potentials_from_elements_at_0_K_eV": {"Al": -4.79, "Si": -4.9}, "in_equilibrium_with": ["solid LaS₂ from the Materials Project", "solid LaAlO₃ from the Materials Project", "solid LaOS from the Materials Project"]}}, "ground_state": {"method": "r²SCAN", "program": "our DFT code", "energy_above_hull_meV_per_atom": 0, "magnetic_order": "none"}, "notes_on_the_results": {"notes": ["Aligned by the mean electrostatic potential, HSE06's valence-band top lies 0.42 eV below r²SCAN's, and its conduction-band bottom 0.32 eV above r²SCAN's, whose gap is 3.01 eV with the supercell's settings. Unless it is said below, a deep level stays put while those edges move, so its depth changes by that edge's shift.", "It isn't known whether the defect can turn positive.", "At a charge of −1, it has 4 O at 1.74 to 1.78 Å, where Si had 4 O at 1.63 Å. At a charge of 0 the defect has the localised hole. 75% of its orbital is on one S. The S's 4 bonds to La, of 2.95 Å, lengthen by 0.09 Å.", "At a charge of +1 it or the atoms near it can rearrange, but the best such structure that was found misses being stable by 0.31 eV where it comes nearest: it has 4 O at 1.72 to 1.82 Å, where Si had 4 O at 1.63 Å, and lies 0.3 Å off the site, and one O atom has moved 1.1 Å off its site, and one O and one S have formed a bond of 1.74 Å.", "The following capture's numbers are only for information, and aren't settled, since the energy of one of its two charges isn't. At a charge of 0 the defect can capture an electron from the conduction-band bottom, which frees 2.85 eV. The atoms then move, by 2.6 amu^½ Å in mass-weighted distance, and give 0.76 eV to phonons, so the emission peaks at 2.09 eV. Of that relaxation, 0.30 eV is the correction for the cell's size, mostly for the ions' polarisation beyond it. The motion and its forces are only those within the cell. By the forces that set off that motion, the phonons' mean energy is 48 meV, and so the Huang–Rhys factor is 16. That makes the band 0.45 eV wide at half its height in the cold, and 0.53 eV at 300 K. The two states' parabolas cross 1.4 eV up, which is the classical barrier to capture without light. Any error in HSE06's gap passes into these energies.", "Much of the conduction-band bottom lies on La, whose 4f levels r²SCAN misplaces, so the defect's levels are less sure than usual.", "A hole traps itself beside it by 0.89 eV, and in the perfect crystal by 0.75 eV, so the defect hardly binds it, and the energy and levels at a charge of 0 aren't counted.", "These numbers aren't settled, and are only for information. With the Fermi level at the valence-band top, the formation energy came out at 0.70 eV at a charge of +1 and 0.39 eV at 0. A localised carrier's energy is from an orbital of the distorted cell without it, and moves with its band edge from r²SCAN to HSE06. Counted from the valence-band top, the runs put the level (0/−1) at 0.89 eV.", "O₂ is taken as no richer than at 1000 K and 1 bar, and all else is at 0 K. With the Fermi level less than 2.46 eV below the conduction-band bottom its energy is below zero, so it would form until it had pushed the Fermi level back.", "Only the nearest neighbours are listed, so longer bonds may be left out. HSE06 often makes so wide a gap too narrow, by a few tenths of an eV or, in the widest, by over 2 eV, so levels may lie further from one edge or both than is given, and one just inside the true gap may be missed. The edges' error also passes into the formation energies of charged states, and of those with a shallow or localised carrier."]}, "run_times": {"this_property": ["Our DFT code, r²SCAN single point (64 atoms, 2×2×2 k-mesh): 18 s on 4 vCPUs (AMD EPYC 9R45).", "Our DFT code, HSE06 single point with band energies (64 atoms, 2×2×2 k-mesh, bands at 1 k-point): 7.5 min on 32 vCPUs (Intel Xeon).", "Our DFT code, r²SCAN single point with band energies (64 atoms, 16 k-points, bands at 4 k-points): 15 s on 16 vCPUs (Intel Xeon).", "Our DFT code, r²SCAN DFPT Γ-point phonons, permittivity and Born charges with their ground state (64 atoms, 16 k-points, further k-points of its own for the field's response): 5.3 min on 16 vCPUs (AMD EPYC).", "pydefect, finite-size charge corrections, 14 runs: 2 to 3 s each on 4 vCPUs, summing to 35 s.", "Its runs, timed or not, include those on the perfect crystal, and any on an element, but not those behind its hull of competing phases."]}}